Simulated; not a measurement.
{"material": "amorphous SiO₂/largely crystalline HfO₂ with an oxide layer of 50% Ga and 50% In, at 10.9×10¹⁴ cations/cm²", "family": "thinner and thicker dipole layers between amorphous silica and largely crystalline hafnia", "design": {"dopant": "In", "codopant": "Ga", "share": 50, "cations": 12}, "added_cations_1e14_per_cm2": {"Ga": 5.44, "In": 5.44}, "method": "Learned potentials made this structure. NEP89 quenched the two films, and PET-MAD relaxed them, and then, with every mass set to 25 u, melted the middle of the stack at 5000 K, held it at 3200 K for 4.5 ps, cooled it to 1400 K in 9 ps and then to 100 K, and relaxed it. r²SCAN at 500 eV (PAW, Γ point, dipole correction) then relaxed it for up to 12 steps, towards 0.12 eV/Å. Atoms tagged 0 stayed where the potentials put them, and those tagged 2 moved as one body. The undoped stacks' and crystalline oxides' values were calculated beforehand in the DFT code, with the same PAW files. A threshold shift is the vacuum step of a blank, which is the same stack with a layer of HfO₂, less this stack's. The blank's layer has as many cations as this one. What HSE06 adds to the blank is taken from a blank with eight. No cell was tested for whether bonds still join the silica to the hafnia.", "check_against_measurements": "At this dose the method failed its check. With La, Al and Y, mean shifts from the blank were 0.37 V off, where predicting no shift gives 0.29, though the three came out in the measured order. From the stack with no layer, which wasn't the check's zero, they were 0.20 V off. The measured values were interpolated or scaled from other doses, and the other elements and quantities are unchecked at this one. No measured shift was compared for Ga. No measured shift was compared for In.", "limits": "There is no silicon channel, gate metal or fixed charge, and the layer was put at the interface by hand. The potentials have no explicit long-range electrostatics. PET-MAD's energies favour large dipoles more than r²SCAN's do, so it probably exaggerates differences between layers. The slab's free faces can set its gap. The melt's height is fixed by an assumed volume for each oxide, which the added thickness mostly repeats.", "note": "This is one small glass. Its step scatters from glass to glass by 0.6 to 1.2 V, depending on the layer, so only the mean of many is a prediction. A state's shares are as the DFT code divides it among the atoms, and another division would give other shares.", "zero_of_the_shifts": "The blank only adds HfO₂ to HfO₂, which should shift nothing, yet its vacuum step lies 0.41 ± 0.05 V from that of the stack with no layer, for an unknown cause. So the zero of these shifts is unsure by about that much, and those from the blank were mostly more negative than the measured ones. This layer's mean shift is negative from the blank and positive from the stack with no layer, so the calculation doesn't show which way it moves a threshold.", "threshold_shift_of_all_cells_V": {"mean": -0.045, "standard_error": 0.074, "cells": 126, "mean_from_the_stack_with_no_layer": 0.359}, "r2SCAN": {"vacuum_step_hafnia_less_silica_eV": -1.149, "slab_gap_eV": 2.969, "highest_filled_state_shares": {"Si": 0.0, "O": 0.95, "Hf": 0.04, "Ga": 0.0, "In": 0.0}, "lowest_empty_state_shares": {"Si": 0.03, "O": 0.55, "Hf": 0.03, "Ga": 0.07, "In": 0.32}, "threshold_shift_V": -0.574, "largest_force_left_eV_per_angstrom": 0.302, "dopants": {"Ga": {"effective_coordination_number": 3.96, "oxygen_bond_angstrom": 1.864, "share_of_its_oxygens_on_Si": 0.65, "share_of_its_oxygens_on_Hf": 0.22}, "In": {"effective_coordination_number": 4.77, "oxygen_bond_angstrom": 2.119, "share_of_its_oxygens_on_Si": 0.54, "share_of_its_oxygens_on_Hf": 0.35}}, "Si_O_Si_bridges": 38, "oxygens_on_one_Si": 20, "O_O_bonds": 0}, "structure_from_the_learned_potentials": {"cell_angstrom": [10.5, 10.5, 30.0], "elements": "Si Si O O Si O O Si O Si Si Si O O O O Si Si O O O O Si O O O O O Si O Si O O O O O Si O Si O Si O O O O O O O O O Si O Si Si Si Si O Si O O O O O Si Si O O O O O O Si O O O O O O Hf O O O O O Hf O O Hf O Hf O O Hf O O O Hf Hf O Hf Hf O O Hf O O O O Hf Hf O Hf Hf Hf O O O O Hf O O O O O O O Hf O Hf Hf O O Hf O O O O Hf Hf Hf O Hf O O Ga In Ga In O O O Ga In O In O O O O In O O Ga O O O O O Ga O In Ga O O", "tags": "100111101110010111010010101001011010100111000111111010001110000100111010112212212112222221111121121222211212222121211112221111112122212121211122111111111111111111111111111111", "positions_angstrom": [[8.112, 7.841, 15.999], [10.06, 7.42, 6.409], [2.42, 7.739, 7.548], [3.432, 8.09, 9.911], [9.545, 9.29, 10.293], [0.795, 3.482, 9.622], [8.862, 5.578, 10.192], [6.4, 3.985, 6.956], [1.716, 0.565, 10.795], [3.869, 4.011, 11.726], [6.714, 3.73, 12.506], [7.18, 6.887, 6.103], [9.618, 8.591, 7.461], [1.022, 0.185, 13.328], [2.889, 2.609, 8.472], [0.455, 9.312, 9.509], [10.403, 2.853, 16.219], [7.967, 4.27, 9.744], [6.654, 5.325, 6.013], [9.029, 3.438, 15.655], [2.307, 5.9, 5.752], [6.117, 7.909, 5.372], [8.745, 6.591, 11.504], [0.992, 3.598, 6.946], [4.096, 4.422, 10.162], [8.722, 7.001, 5.544], [0.997, 4.909, 11.835], [6.251, 1.048, 8.52], [8.091, 9.01, 7.826], [7.245, 6.928, 11.848], [3.432, 8.661, 8.398], [9.637, 0.14, 11.318], [2.457, 0.871, 17.17], [0.709, 1.144, 8.393], [6.849, 4.298, 10.974], [4.889, 4.062, 7.525], [1.064, 3.462, 11.196], [2.571, 5.163, 8.226], [4.986, 8.916, 5.998], [4.515, 7.366, 12.177], [1.475, 0.021, 9.253], [1.534, 7.348, 12.922], [0.806, 8.001, 5.505], [0.138, 6.085, 7.17], [6.625, 2.439, 6.375], [5.154, 3.169, 12.358], [7.856, 2.668, 12.83], [9.535, 7.951, 11.107], [0.129, 2.333, 11.939], [8.737, 2.866, 9.896], [4.384, 8.619, 11.119], [2.778, 10.134, 8.391], [0.715, 5.978, 13.053], [1.266, 2.675, 8.281], [3.678, 4.028, 8.592], [6.469, 0.862, 6.895], [5.545, 9.383, 10.299], [0.562, 0.74, 11.952], [8.846, 6.311, 15.864], [7.447, 4.266, 8.155], [7.717, 10.283, 6.839], [4.834, 8.659, 7.604], [3.55, 8.438, 5.311], [5.843, 0.511, 10.044], [1.484, 5.181, 7.0], [7.299, 7.582, 7.589], [2.596, 2.932, 11.583], [8.233, 9.484, 9.366], [6.995, 0.758, 11.104], [5.354, 0.035, 5.97], [3.646, 9.561, 12.273], [2.321, 7.546, 5.933], [5.628, 9.597, 19.159], [2.653, 9.492, 19.164], [3.625, 4.314, 24.638], [6.07, 7.808, 24.686], [7.782, 0.79, 21.044], [6.39, 6.056, 22.874], [7.507, 0.809, 23.154], [7.831, 2.571, 19.086], [3.669, 6.053, 22.677], [1.101, 2.688, 15.099], [5.2, 5.772, 18.869], [8.924, 9.556, 22.677], [7.507, 4.308, 23.16], [8.878, 7.809, 24.634], [3.624, 0.809, 24.629], [2.258, 7.806, 23.155], [6.065, 0.804, 24.678], [1.156, 4.329, 19.298], [2.528, 0.881, 20.953], [1.645, 7.553, 17.062], [9.193, 9.589, 20.485], [7.046, 7.934, 14.826], [8.872, 0.811, 24.63], [5.288, 2.41, 18.658], [1.392, 7.781, 19.23], [10.172, 6.056, 24.263], [7.764, 7.935, 20.778], [2.258, 4.308, 23.16], [4.923, 9.554, 24.257], [6.389, 2.559, 22.871], [1.144, 9.557, 22.876], [6.612, 4.256, 19.261], [2.664, 2.75, 19.016], [6.069, 4.304, 24.689], [0.177, 9.628, 18.696], [8.917, 2.562, 22.677], [4.921, 6.055, 24.265], [2.255, 0.808, 23.158], [3.668, 2.564, 22.679], [9.126, 6.154, 20.488], [7.51, 7.806, 23.159], [3.921, 2.564, 20.615], [1.139, 6.056, 22.868], [2.522, 7.722, 21.005], [10.21, 1.294, 16.74], [5.005, 7.663, 20.681], [9.228, 2.539, 20.584], [8.876, 4.314, 24.635], [3.671, 9.554, 22.673], [1.138, 2.557, 22.868], [2.502, 5.956, 19.088], [10.356, 0.694, 20.772], [10.256, 4.406, 20.736], [7.772, 4.274, 21.02], [1.414, 0.802, 19.243], [7.379, 7.939, 17.42], [10.171, 9.556, 24.264], [3.876, 5.949, 20.553], [0.82, 7.804, 24.685], [0.814, 0.808, 24.687], [4.92, 2.557, 24.264], [2.508, 4.267, 21.041], [0.819, 4.304, 24.685], [7.71, 5.946, 19.11], [3.628, 7.807, 24.628], [4.056, 9.486, 20.576], [10.169, 2.557, 24.262], [6.293, 7.605, 19.006], [5.068, 0.877, 20.82], [6.576, 0.87, 19.408], [6.394, 9.555, 22.866], [8.918, 6.059, 22.677], [3.104, 8.032, 13.507], [1.896, 0.666, 15.137], [2.579, 3.842, 14.479], [6.05, 6.845, 13.472], [9.595, 6.129, 12.851], [0.207, 2.478, 19.197], [4.575, 7.714, 17.485], [3.269, 8.172, 16.326], [3.732, 2.465, 17.209], [6.754, 4.795, 13.83], [4.796, 5.795, 16.634], [3.413, 4.83, 13.05], [0.003, 6.13, 18.801], [3.526, 4.18, 16.106], [0.562, 4.04, 17.217], [3.774, 1.145, 12.353], [9.287, 8.974, 16.029], [10.339, 7.884, 20.619], [9.461, 10.206, 17.338], [2.864, 9.294, 14.962], [5.118, 4.184, 20.721], [4.488, 1.247, 10.472], [6.504, 4.618, 16.828], [1.092, 5.305, 14.529], [8.408, 1.806, 11.309], [4.102, 6.997, 14.895], [0.358, 6.029, 16.462], [7.782, 4.702, 15.514], [8.214, 10.276, 18.722], [3.381, 1.953, 14.222]]}, "structure_after_r2SCAN": {"cell_angstrom": [10.5, 10.5, 30.0], "elements": "Si Si O O Si O O Si O Si Si Si O O O O Si Si O O O O Si O O O O O Si O Si O O O O O Si O Si O Si O O O O O O O O O Si O Si Si Si Si O Si O O O O O Si Si O O O O O O Si O O O O O O Hf O O O O O Hf O O Hf O Hf O O Hf O O O Hf Hf O Hf Hf O O Hf O O O O Hf Hf O Hf Hf Hf O O O O Hf O O O O O O O Hf O Hf Hf O O Hf O O O O Hf Hf Hf O Hf O O Ga In Ga In O O O Ga In O In O O O O In O O Ga O O O O O Ga O In Ga O O", "tags": "100111101110010111010010101001011010100111000111111010001110000100111010112212212112222221111121121222211212222121211112221111112122212121211122111111111111111111111111111111", "positions_angstrom": [[8.282, 7.809, 15.602], [10.06, 7.42, 6.409], [2.42, 7.739, 7.548], [3.406, 8.059, 9.878], [9.564, 9.256, 10.226], [0.812, 3.445, 9.638], [8.946, 5.439, 10.127], [6.4, 3.985, 6.956], [1.715, 0.539, 10.763], [3.878, 3.933, 11.686], [6.751, 3.683, 12.4], [7.18, 6.887, 6.103], [9.618, 8.591, 7.461], [0.926, 0.043, 13.266], [2.889, 2.609, 8.472], [0.47, 9.297, 9.454], [10.565, 2.801, 15.756], [8.009, 4.17, 9.69], [6.654, 5.325, 6.013], [9.147, 3.323, 15.249], [2.307, 5.9, 5.752], [6.117, 7.909, 5.372], [8.772, 6.526, 11.355], [0.992, 3.598, 6.946], [4.101, 4.38, 10.15], [8.722, 7.001, 5.544], [1.043, 4.845, 11.774], [6.251, 1.048, 8.52], [8.091, 9.01, 7.826], [7.26, 6.849, 11.633], [3.432, 8.661, 8.398], [9.628, 0.081, 11.274], [2.602, 0.723, 16.871], [0.709, 1.144, 8.393], [6.854, 4.209, 10.868], [4.889, 4.062, 7.525], [1.106, 3.372, 11.204], [2.571, 5.163, 8.226], [4.986, 8.916, 5.998], [4.576, 7.304, 11.998], [1.477, 0.018, 9.236], [1.591, 7.35, 12.649], [0.806, 8.001, 5.505], [0.138, 6.085, 7.17], [6.625, 2.439, 6.375], [5.183, 3.124, 12.33], [7.883, 2.624, 12.749], [9.568, 7.869, 10.944], [0.126, 2.266, 11.912], [8.727, 2.736, 9.815], [4.422, 8.589, 11.014], [2.778, 10.134, 8.391], [0.741, 6.019, 12.856], [1.266, 2.675, 8.281], [3.678, 4.028, 8.592], [6.469, 0.862, 6.895], [5.558, 9.354, 10.166], [0.566, 0.679, 11.9], [8.899, 6.231, 15.51], [7.447, 4.266, 8.155], [7.717, 10.283, 6.839], [4.834, 8.659, 7.604], [3.55, 8.438, 5.311], [5.826, 0.489, 10.012], [1.484, 5.181, 7.0], [7.299, 7.582, 7.589], [2.625, 2.841, 11.653], [8.229, 9.507, 9.353], [6.928, 0.719, 11.143], [5.354, 0.035, 5.97], [3.726, 9.53, 12.176], [2.321, 7.546, 5.933], [5.877, 9.484, 18.724], [2.894, 9.34, 18.709], [3.822, 4.184, 24.141], [6.268, 7.679, 24.189], [7.985, 0.668, 20.546], [6.588, 5.927, 22.377], [7.704, 0.679, 22.657], [8.054, 2.47, 18.597], [3.867, 5.924, 22.181], [1.286, 2.705, 14.63], [5.415, 5.679, 18.463], [9.121, 9.426, 22.18], [7.705, 4.178, 22.663], [9.075, 7.679, 24.138], [3.821, 0.68, 24.132], [2.456, 7.676, 22.659], [6.263, 0.674, 24.182], [1.401, 4.171, 18.81], [2.759, 0.762, 20.467], [1.816, 7.487, 16.719], [9.398, 9.496, 20.01], [7.239, 8.041, 14.429], [9.069, 0.681, 24.133], [5.496, 2.248, 18.108], [1.596, 7.684, 18.823], [10.369, 5.927, 23.766], [7.959, 7.809, 20.304], [2.456, 4.178, 22.663], [5.121, 9.425, 23.76], [6.586, 2.429, 22.375], [1.341, 9.428, 22.379], [6.818, 4.129, 18.762], [2.907, 2.661, 18.486], [6.267, 4.174, 24.192], [0.395, 9.528, 18.24], [9.115, 2.432, 22.181], [5.118, 5.925, 23.768], [2.453, 0.679, 22.661], [3.866, 2.435, 22.182], [9.32, 6.015, 20.018], [7.708, 7.676, 22.662], [4.125, 2.444, 20.109], [1.337, 5.926, 22.372], [2.726, 7.57, 20.541], [10.462, 1.176, 16.149], [5.205, 7.555, 20.245], [9.441, 2.415, 20.095], [9.073, 4.184, 24.138], [3.869, 9.424, 22.176], [1.336, 2.427, 22.371], [2.71, 5.83, 18.608], [10.561, 0.571, 20.329], [10.477, 4.272, 20.226], [7.993, 4.165, 20.524], [1.646, 0.68, 18.782], [7.591, 7.944, 17.03], [10.368, 9.426, 23.768], [4.077, 5.832, 20.088], [1.018, 7.675, 24.188], [1.012, 0.679, 24.19], [5.118, 2.427, 23.768], [2.716, 4.132, 20.549], [1.016, 4.175, 24.189], [7.93, 5.822, 18.613], [3.825, 7.678, 24.131], [4.303, 9.39, 20.108], [10.367, 2.428, 23.766], [6.525, 7.5, 18.608], [5.296, 0.783, 20.33], [6.787, 0.768, 18.904], [6.592, 9.426, 22.369], [9.115, 5.929, 22.18], [3.164, 7.961, 13.312], [1.931, 0.539, 14.935], [2.532, 4.111, 14.369], [6.105, 6.837, 13.295], [9.622, 6.116, 12.712], [0.424, 2.325, 18.706], [4.798, 7.643, 17.155], [3.445, 8.142, 16.097], [3.992, 2.242, 16.591], [6.817, 4.793, 13.643], [4.902, 5.695, 16.356], [3.482, 4.856, 12.943], [0.191, 6.034, 18.363], [3.572, 4.172, 15.891], [0.679, 3.965, 16.774], [4.137, 1.068, 12.479], [9.572, 8.811, 15.616], [10.522, 7.775, 20.163], [9.704, 10.107, 16.874], [2.941, 9.194, 14.73], [5.33, 4.037, 20.224], [4.476, 1.213, 10.482], [6.621, 4.468, 16.496], [1.152, 5.422, 14.35], [8.412, 1.702, 11.254], [4.252, 6.932, 14.638], [0.376, 6.058, 16.222], [7.918, 4.611, 15.219], [8.455, 10.23, 18.221], [3.768, 1.621, 14.421]]}, "run_times": ["melt and quench of 2 cells with the learned potential PET-MAD, 64 runs (174 atoms): 2,272 to 5,808 s each on 4 vCPUs (AMD EPYC, Intel Xeon).", "r²SCAN relaxation, 127 runs (174 atoms): 98 to 1,355 s each on 16 vCPUs (AMD EPYC, Intel Xeon).", "HSE06 single point, 4 runs (174 atoms): 565 to 763 s each on 16 vCPUs (AMD EPYC)."]}